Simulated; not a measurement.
{"formula": "K2Na2Gd4Nb2O13", "space_group": "C2/c", "property": "magnetic ordering temperature, exchange couplings and magnons", "method": {"name": "r²SCAN fit to collinear orders' energies, with a classical Monte Carlo", "program": "The DFT code and UppASD 6.0.2", "known_error": "Our tests had too few crystals with such spins to give its error."}, "notes": ["These values belong to the calculated collinear order, which may well not be the real one, and another order would have others.", "The couplings are from the energies of collinear orders, with the relaxed crystal held. 21 runs were made, in cells of up to 92 atoms. The k-meshes have 8 to 16 points.", "The model leaves out anisotropy, which can hold a collinear order against a small gain.", "The Curie–Weiss temperature is much rougher than an ordering temperature, and can have the wrong sign where couplings compete.", "A coupling's neighbours are the number of such pairs that an atom of its first site has, on average.", "With the same couplings, quantum spins S would have mean-field and Curie–Weiss temperatures (S + 1)/S times as large as these classical ones.", "The model leaves out the spins' dipolar energy, which matters where they order at a few kelvin.", "An element's sites are numbered as they come in the structure.", "The remaining notes are on the crystal's structure and ground state.", "In a wide-gap oxide of Ti, V, Nb, Ta, Mo or W, the gap in r²SCAN is typically 0 to 15% below the measured edge of absorption, by our tests.", "r²SCAN can choose the wrong magnetic order, or give one to a crystal that really has none."], "caution": "Some of these results are doubtful; see the notes after them.", "values": {"neel_temperature_K": null, "mean_field_temperature_K": null, "curie_weiss_temperature_K": -12, "model_keeps_the_order": false, "magnon_bandwidth_meV": null, "mean_spins_with_what_they_induce_μB": {"Gd1": 7.0, "Gd2": 7.0}, "chief_couplings": [{"pair": "Gd1–Gd2", "distance_Å": 3.57, "neighbours": 1, "spins": "parallel", "J_meV": -0.9}, {"pair": "Gd1–Gd2", "distance_Å": 3.71, "neighbours": 1, "spins": "opposed", "J_meV": -0.54}, {"pair": "Gd1–Gd2", "distance_Å": 3.79, "neighbours": 1, "spins": "opposed", "J_meV": -0.41}, {"pair": "Gd1–Gd2", "distance_Å": 3.88, "neighbours": 1, "spins": "opposed", "J_meV": -0.39}, {"pair": "Gd1–Gd2", "distance_Å": 4.24, "neighbours": 1, "spins": "parallel", "J_meV": -0.04}, {"pair": "Gd1–Gd2", "distance_Å": 4.51, "neighbours": 1, "spins": "opposed", "J_meV": 0.03}, {"pair": "Gd1–Gd2", "distance_Å": 8.08, "neighbours": 1, "spins": "parallel", "J_meV": 0.01}, {"pair": "Gd2–Gd2", "distance_Å": 3.69, "neighbours": 1, "spins": "opposed", "J_meV": -0.86}, {"pair": "Gd2–Gd2", "distance_Å": 4.12, "neighbours": 1, "spins": "opposed", "J_meV": -0.08}, {"pair": "Gd2–Gd2", "distance_Å": 5.6, "neighbours": 2, "spins": "parallel", "J_meV": -0.01}, {"pair": "Gd2–Gd2", "distance_Å": 5.63, "neighbours": 2, "spins": "parallel", "J_meV": 0.0}, {"pair": "Gd1–Gd1", "distance_Å": 3.69, "neighbours": 1, "spins": "opposed", "J_meV": -0.9}, {"pair": "Gd1–Gd1", "distance_Å": 4.08, "neighbours": 1, "spins": "opposed", "J_meV": -0.11}, {"pair": "Gd1–Gd1", "distance_Å": 5.59, "neighbours": 2, "spins": "parallel", "J_meV": 0.0}, {"pair": "Gd1–Gd1", "distance_Å": 5.63, "neighbours": 2, "spins": "parallel", "J_meV": 0.0}]}, "structure": {"cell": {"a": 24.022, "b": 5.632, "c": 11.151, "beta": 116.38}, "sites": [["K", "8f", 0.2492, 0.0543, 0.1329], ["Na", "8f", 0.1587, 0.4612, 0.5225], ["Gd", "8f", 0.0623, 0.4632, 0.6717], ["Gd", "8f", 0.0626, 0.0463, 0.9496], ["Nb", "8f", 0.1506, 0.0348, 0.2824], ["O", "4e", 0, 0.7424, 0.25], ["O", "8f", 0.0009, 0.2513, 0.4764], ["O", "8f", 0.0999, 0.2311, 0.3396], ["O", "8f", 0.1298, 0.1905, 0.6373], ["O", "8f", 0.1314, 0.2754, 0.1395], ["O", "8f", 0.1345, 0.2265, 0.877], ["O", "8f", 0.2353, 0.0653, 0.376]], "relaxed_in": "r²SCAN", "starting_structure": "a measured one from the Crystallography Open Database"}, "ground_state": {"method": "r²SCAN", "program": "dft", "energy_above_hull_meV_per_atom": 0, "magnetic_order": "antiferromagnetic", "kind_of_order_is_decided_in_this_method": false}, "notes_on_the_results": {"notes": ["They are fitted to E = −Σ J e·e over pairs of unit vectors, so a positive J favours parallel spins. There are 16 couplings, out to 8.1 Å, which take in those of longer bonds. Of the couplings, 1 is too small to tell from none, and taken as none. The fit has no separate term for 9 bonds within that reach, the shortest at 6.38 Å, so their couplings are either missing or taken in by others. The fit misses the energies by 0.00 meV per spin, where those energies span 2.3 meV per spin.", "All of one atom's couplings add up to: Gd1 +1.39, Gd2 +1.31 meV. In such a sum each counts as positive where it favours this order. In the model, parallel spins lie 2.3 meV per spin above this order, with the structure held.", "Cooled in UppASD, the model ends in a spiral or canted state, 0.13 meV per spin below this order. That gain is 15.7% of the cooled state's energy. In that state the Gd1–Gd2 pairs at 3.57 Å that are parallel in this order have a mean cosine of −0.66, and the Gd1–Gd2 pairs at 3.79 Å that are opposed in this order have a mean cosine of +0.19.", "In a classical Monte Carlo (UppASD) the cooled state orders at 1.0 K, against 6.2 K in mean field. Since that state isn't the collinear order that was calculated, neither of its temperatures is given as a value. In one direction its order has next to no stiffness, since its layers or chains are hardly coupled or since couplings cancel, and a lone layer or chain of such spins never quite orders. So the Monte Carlo's figure is only an estimate: the temperature at which the order spreads across the finite sample that was simulated, or across one of its layers. Whether and where the real crystal orders would depend on its anisotropy and on quantum fluctuations, which are left out.", "The remaining notes are on the crystal's structure and ground state.", "The magnetic order is undecided, since the lowest states are too close to rank with confidence."]}, "run_times": {"this_property": ["r²SCAN single point, 21 runs (spin-polarised): from 20 s (46 atoms, 16 k-points) to 74 s (92 atoms, 8 k-points) on 16 vCPUs (AMD EPYC), summing to 15 min.", "UppASD, classical Heisenberg Monte Carlo temperature scan with the model's ground state (8 spins and 52 couplings per cell, supercells of some thousands of spins): 2.1 min on 16 vCPUs (AMD EPYC).", "Together these used 4.6 vCPU-hours."]}}